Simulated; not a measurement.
{"formula": "CoRh6Zn", "space_group": "C2/m", "property": "electric field gradients and quadrupole couplings", "method": {"name": "r²SCAN", "program": "dft", "known_error": "In our tests on 74 crystals, none a known magnet or with a U, 83 quadrupole couplings lay typically 10% from the measured ones, but small ones can be far off, and in four salts with nearly degenerate d orbitals Fe's Mössbauer splittings were mostly 1.6 to 3 times too large."}, "notes": ["The gradients are for atoms at rest. Vzz is the tensor's principal value of largest size. A coupling is the size of eQVzz/h, for the isotope's tabulated quadrupole moment Q (Stone, IAEA, INDC(NDS)-0833, 2021). A site's number counts its element's sites in the structure's order.", "The gradients are those of the magnetic state, whose order, uneven filling of the orbitals or slight distortion can give a site a gradient or an asymmetry that the structure's symmetry forbids. Where it makes a site's atoms differ, the largest is given. An NQR line leaves out the hyperfine field of that order, which would split it.", "The remaining notes are on the crystal's structure and ground state.", "r²SCAN puts the magnetic metals Cr, Fe and Co too low in energy beside many of their compounds, so one that has been made can seem unstable, most of all where that element is among its competing phases.", "r²SCAN can give a metal moments that are too large, or that the real one lacks, and can choose the wrong order."], "caution": "Some of these results are doubtful; see the notes after them.", "values": {"sites": {"Co": {"Vzz_1e21_V_per_m2": 3.61, "asymmetry": 0.1, "Vzz_axis": "at 45° to its shortest bond (to Rh)", "isotope": "59Co", "quadrupole_coupling_size_MHz": 36.7, "highest_NQR_line_MHz": 7.85}, "Rh1": {"Vzz_1e21_V_per_m2": 1.12, "asymmetry": 0.12}, "Rh2": {"Vzz_1e21_V_per_m2": 0.71, "asymmetry": 0.46}, "Rh3": {"Vzz_1e21_V_per_m2": -0.7, "asymmetry": 0.01}, "Zn": {"Vzz_1e21_V_per_m2": -0.16, "asymmetry": 0.91, "isotope": "67Zn", "quadrupole_coupling_size_MHz": 0.461, "highest_NQR_line_MHz": 0.124}}}, "structure": {"cell": {"a": 8.397, "b": 3.778, "c": 7.571, "beta": 116.82}, "sites": [["Co", "2a", 0, 0, 0], ["Rh", "4i", 0.2483, 0, 0.3729], ["Rh", "4i", 0.252, 0, 0.8777], ["Rh", "4i", 0.5, 0, 0.7534], ["Zn", "2c", 0, 0, 0.5]], "relaxed_in": "r²SCAN", "starting_structure": "a calculated one from the Alexandria database"}, "ground_state": {"method": "r²SCAN", "program": "dft", "energy_above_hull_meV_per_atom": 26, "magnetic_order": "antiferromagnetic"}, "notes_on_the_results": {"notes": ["By Löwdin's projections, Co's d orbitals hold 7.56 electrons, and dxy + dx²−y² − (dxz + dyz)/2 − dz² is +0.11, with z along the axis of Vzz. These counts move charge from anions to cations, so they compare only between sites with like neighbours, and to about 0.03 electron. A positive imbalance makes Vzz more positive, but uneven p orbitals, which aren't counted, often outweigh it.", "At Rh1, Rh2, Rh3 and Zn, a coarser mesh of k-points may change the gradient by up to a quarter, or by 0.04 × 10²¹ V/m² where it is small.", "Where the asymmetry is near 1, Vzz's sign and axis say little."]}, "run_times": {"this_property": ["r²SCAN single point with electric field gradients, 2 runs (16 atoms, spin-polarised): 66 s (432 k-points) and 1.8 min (960 k-points) on 16 vCPUs (AMD EPYC).", "r²SCAN single point (16 atoms, 507 k-points, spin-polarised): 91 s on 16 vCPUs (AMD EPYC).", "Together these used 71 vCPU-minutes."]}}